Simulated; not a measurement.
{"formula": "HgAsS2", "space_group": "C2", "property": "spin–orbit splittings at the band edges", "method": {"name": "r²SCAN with spin–orbit coupling", "program": "dft", "known_error": "In our tests on 11 semiconductors with no atom heavier than tellurium, r²SCAN's split-off energies were typically 5% under the measured ones (in Carrier and Wei, arXiv:cond-mat/0403409), while its gaps are usually too narrow, and its spin splittings have had only one test against measurement (Sakano et al., arXiv:1205.3005)."}, "notes": ["The bands, and so the gap, were made self-consistent with spin–orbit coupling, with no atom moved.", "Coordinates of k are in the reciprocal axes of the conventional cell.", "The remaining notes are on the crystal's structure and ground state.", "The gap in r²SCAN+rVV10 is typically 20 to 30% too narrow, by our tests."], "structure": {"cell": {"a": 12.001, "b": 5.678, "c": 6.574, "beta": 119.54}, "sites": [["Hg", "4c", 0.1947, 0, 0.1551], ["As", "4c", 0.0449, 0.6039, 0.3638], ["S", "4c", 0.0657, 0.9957, 0.3409], ["S", "4c", 0.1439, 0.5192, 0.9641]], "relaxed_in": "r²SCAN+rVV10", "starting_structure": "a calculated one from the Alexandria database"}, "values": {"r²SCAN_gap_without_the_coupling_eV": 1.29, "r²SCAN_gap_with_the_coupling_eV": 1.29, "valence_top_at": "near k = (0, 0.33, 0)", "conduction_bottom_at": "near k = (0.98, 0, −0.5)", "valence_spin_splitting_meV": 12, "conduction_spin_splitting_meV": 2, "conduction_spin_splitting_coefficient_α_eV_Å": 0.1}, "ground_state": {"method": "r²SCAN+rVV10", "program": "dft", "energy_above_hull_meV_per_atom": 47, "magnetic_order": "none"}, "notes_on_the_results": {"notes": ["Without the coupling, neither edge is a threefold level that lies clear of the other bands, so no split-off energy is given.", "Spins at the valence edge: the band's two branches lie 12 meV apart, with their spins along [0 1 0]. The edge is a valley away from the k-points at which time reversal makes them meet, so it has no linear coefficient. Of such points the band comes nearest to the edge at the zone-boundary point k = (0.5, 0.5, 0), 339 meV lower, near which its branches part by 2αk, with α of 0.17 eV Å roughly along [1 2 1], 0.07 roughly along [1 −1 −3], and next to nothing at right angles to both.", "Spins at the conduction edge: the band's two branches lie 2.1 meV apart. The edge lies 0.013 Å⁻¹ from the zone-boundary point k = (1, 0, −0.5), where time reversal makes them meet, and under 1 meV lower than the band there. Near that point they part by 2αk, with a linear coefficient α of 0.10 eV Å along [3 0 −1] and next to nothing across it. The spins keep mostly to one axis, roughly along [1 0 2]. Their component along it makes up 99% of their squared length, with each direction of k weighted by its splitting squared. Rashba's pattern makes up 37% of the spins' squared length, with the same weights."]}, "run_times": {"this_property": ["r²SCAN single point, 2 runs (8 atoms): 15 s (48 k-points) and 43 s (240 k-points) on 4 vCPUs (Intel Xeon).", "r²SCAN single point with band energies, 3 runs (8 atoms, 48 k-points): from 26 s (bands at 25 k-points) to 50 s (bands at 108 k-points) on 4 vCPUs (Intel Xeon), summing to 1.7 min.", "r²SCAN+SOC single point with band energies (8 atoms, 48 k-points, with a search for the band edges over many further k-points): 33 s on 16 vCPUs (Intel Xeon).", "Together these used 20 vCPU-minutes."]}}